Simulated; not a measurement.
{"formula": "Li2In2GeSe6", "space_group": "Cc", "property": "relaxed structure and ground state", "method": {"name": "r²SCAN+D4", "program": "dft", "in_general": "The crystal is relaxed with density functional theory in a plane-wave PAW code, using r²SCAN+D4, with spin. That is r²SCAN, a meta-GGA functional, with the D4 correction for dispersion forces. DFT starts from a learned potential's guess (PET-MAD or PET-OMat) where that lies near the starting structure, and from the starting structure too where the guess goes far. A few collinear magnetic orders are tried wherever a moment survives, and the relaxation keeps the starting symmetry unless such an order lowers it. All this is at 0 K, for perfectly ordered crystals, without zero-point energy, spin–orbit coupling or a Hubbard U. D4 adds an attraction between pairs of atoms, whose strength goes by their elements, their numbers of neighbours and their estimated charges, and a term for triples. For many elements the pairs' strength can change abruptly with the number of neighbours, which put steps of up to 40 meV per atom in the energies of their measured crystals as we scaled the cells. Such steps turned up with Be, Na, Mg, K, Ca, Cr, Mn, Fe, Co, Ni, Rb, Sr, Tc, Ru, Pd, In, Sn, Cs, Ba, Eu, Re, Os, Tl and Pb, though seldom with some of them. Smaller ones, of up to about 7 meV per atom, also turned up with some of the other elements, most often Mo and W."}, "notes": ["The dispersion term of r²SCAN+D4 can change abruptly with an atom's number of neighbours. As we scaled measured crystals' cells, this put steps of up to 8 meV per atom in the energies of some with In. We didn't check this crystal or its elements' references for such a step. One could make its cell and energy wrong."], "values": {"volume_Å3_per_atom": 25.97, "density_g_per_cm3": 4.59, "formation_energy_eV_per_atom": -0.833, "band_gap_eV": 1.66, "least_direct_gap_eV": 1.66, "magnetic_order": "none"}, "structure": {"cell": {"a": 12.796, "b": 7.469, "c": 12.721, "beta": 109.99}, "sites": [["Li", "4a", 0, 0.1013, 0], ["Li", "4a", 0.2095, 0.2934, 0.666], ["In", "4a", 0.0216, 0.4073, 0.3128], ["In", "4a", 0.3452, 0.0701, 0.0087], ["Ge", "4a", 0.2738, 0.2334, 0.2508], ["Se", "4a", 0.0168, 0.2547, 0.4952], ["Se", "4a", 0.1965, 0.261, 0.0572], ["Se", "4a", 0.2026, 0.9775, 0.3054], ["Se", "4a", 0.2272, 0.4859, 0.3341], ["Se", "4a", 0.3961, 0.2289, 0.6223], ["Se", "4a", 0.4668, 0.2487, 0.3038]], "relaxed_in": "r²SCAN+D4", "starting_structure": "a measured one from the Crystallography Open Database", "before_relaxation": {"space_group": "Cc", "cell": {"a": 12.723, "b": 7.453, "c": 12.67, "beta": 109.83}, "sites": [["Li", "4a", 0, 0.099, 0], ["Li", "4a", 0.2073, 0.306, 0.6514], ["In", "4a", 0.0189, 0.4084, 0.3067], ["In", "4a", 0.3421, 0.0711, 0.0029], ["Ge", "4a", 0.2721, 0.2323, 0.2472], ["Se", "4a", 0.0131, 0.2558, 0.4877], ["Se", "4a", 0.1963, 0.264, 0.0536], ["Se", "4a", 0.1995, 0.9772, 0.3009], ["Se", "4a", 0.2247, 0.4853, 0.3295], ["Se", "4a", 0.3947, 0.2253, 0.6164], ["Se", "4a", 0.4654, 0.248, 0.299]]}}, "measured": ["Measured at an unlisted temperature: a = 12.723 Å, b = 7.453 Å, c = 12.670 Å and β = 109.83° (Yin et al., Inorganic Chemistry, 2012; COD 4329226). The relaxed volume is 1.1% larger. In the measured cell, the relaxed fractional coordinates put every atom within 0.15 Å of its measured place."], "notes_on_the_results": {"notes": ["Relaxed Li₂In₂GeSe₆: space group Cc, 22 atoms in the primitive cell, 25.97 Å³ per atom, 4.59 g/cm³", "Neighbours: Li1 and Li2 have 4 Se at 2.63 to 2.71 Å [LiSe₄, with angles of 84 to 123°]. In1 and In2 have 4 Se at 2.61 to 2.64 Å [InSe₄, with angles of 89 to 117°]. Ge has 4 Se (1 at 2.32, 2 at 2.33 and 1 at 2.34 Å) [GeSe₄ tetrahedron, angles 104 to 116°]. Se1 and Se5 have 2 In at 2.61 to 2.62 Å and 2 Li at 2.67 to 2.69 Å. Se2, Se3, Se4 and Se6 have 1 Ge at 2.32 to 2.34 Å, 1 In at 2.61 to 2.64 Å and 1 Li at 2.63 to 2.71 Å. The shortest Li–Ge distance is 3.70 Å, In–Ge 3.71 Å and In–In 3.90 Å.", "DFT ends in this structure both from the starting structure and from a learned potential's guess.", "Formation energy: −0.833 eV per atom, from bcc Li (space group Im-3m), fcc In (space group Fm-3m, not its usual form), Ge (space group Fd-3m) and trigonal Se (space group P3_121).", "Magnetism: no moments survive from a start with parallel spins.", "Band gap (r²SCAN+D4): 1.66 eV, direct, at Γ."]}, "run_times": {"this_calculation": ["The learned potential PET-MAD, first guess at the structure, which DFT may not use (22 atoms): 12 s on 4 vCPUs (AMD EPYC).", "r²SCAN+D4 single point, 2 runs (22 atoms, 18 k-points, spin-polarised): 59 to 64 s each on 4 vCPUs (Intel Xeon).", "r²SCAN+D4 single point (22 atoms, 75 k-points): 26 s on 16 vCPUs (AMD EPYC).", "r²SCAN+D4 relaxation, 2 runs (22 atoms): 15 s (15 k-points, 5 steps) and 18 s (18 k-points, 6 steps) on 16 vCPUs (AMD EPYC).", "r²SCAN+D4 single point with band energies, 2 runs (22 atoms, 18 k-points): 17 s (bands at 15 k-points) and 19 s (bands at 54 k-points) on 16 vCPUs.", "r²SCAN+D4 single point with band energies (22 atoms, 18 k-points, bands at 5 k-points): 30 s on 4 vCPUs (AMD EPYC).", "Together these used 36 vCPU-minutes."]}}